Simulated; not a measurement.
{"formula": "Bi25GaO39", "space_group": "P1", "property": "point defect", "of": {"defect": "N on O's site", "site": ["O", "1a", 0.3195, 0.5284, 0.4202]}, "method": {"name": "r²SCAN supercell at one k-point, searched from several starting structures in PBEsol, corrected for its size, and set against HSE06's band edges", "program": "VASP 6.6.1, with our DFT code for the band edges and the permittivity, and pydefect 0.10.1 for the correction", "known_error": "Twenty-four acceptors' levels were 0.26 eV from measured ones on average, and mostly too deep; formation energies were 0.5 eV off for Schottky and Frenkel pairs, nearly all in halides, and a like calculation of neutral oxygen vacancies was 0.8 eV off."}, "notes": ["Charges from +1 to −1 were calculated, in a supercell of 130 atoms whose images lie 10.2 Å apart. There, at one mean-value k-point, away from Γ, VASP relaxed eleven defect structures with PBEsol, and then, with r²SCAN, the best at each charge that the defect held. A relaxation stops, often at its first step in the second functional, once it is predicted to gain under 4 meV more in the first or 8 meV in the second, and that gain is counted. One that runs out of steps may have up to 50 meV left. The size correction (after Kumagai and Oba) uses a static permittivity of 38 to 48 by axis. Of three sites it is on the one that is lowest at a charge of −1, by 0.25 and 0.29 eV in PBEsol. Its other charges were started only there, and on another site its levels may differ. Of the 39 sites that O has, only three were calculated.", "But for a few atoms, the crystal's cell is nearly 2 copies of a smaller one. The smaller cell's bands and phonon branches are folded into this one's zone, so a gap may be direct, or a state or mode lie at Γ, only by that folding.", "N₂ and O₂ are taken as no richer than at 1000 K and 1 bar, and all else is at 0 K.", "The remaining notes are on the crystal's structure and ground state.", "With spin–orbit coupling a gap in r²SCAN is usually too narrow, so it needn't be nearer the real one than the gap without."], "caution": "Some of these results are doubtful; see the notes after them.", "values": {"host_band_gap_eV": 3.42, "stable_charges": [1, 0, -1], "transition_levels": [{"charges": "+1/0", "above_valence_band_eV": 0.5, "below_conduction_band_eV": 2.92}, {"charges": "0/-1", "above_valence_band_eV": 0.97, "below_conduction_band_eV": 2.46}], "formation_energy_with_fermi_level_at_valence_band_top_eV": {"+1": 2.93, "0": 3.43, "-1": 4.4}, "formation_energy_with_fermi_level_in_mid_gap_eV": 2.69, "growth_for_these_energies": {"favours_the_defect": "most", "chemical_potentials_from_elements_at_0_K_eV": {"N": -1.03, "O": -2.14}, "in_equilibrium_with": ["elemental Bi", "N₂ gas at 1000 K and 1 bar", "solid Bi₂O₃ from the Materials Project"]}, "unpaired_electrons": {"+1": 0, "0": 1, "-1": 0}, "capture_of_a_carrier": {"charge_before": 0, "captures": "electron", "zero_phonon_line_eV": 2.46, "relaxation_energy_eV": 0.67, "mean_phonon_energy_meV": 44, "huang_rhys_factor": 15.1, "classical_barrier_to_nonradiative_capture_eV": 1.21, "emission_peak_if_radiative_eV": 1.79, "emission_width_at_300_K_eV": 0.48}}, "structure": {"cell": {"a": 8.879, "b": 8.917, "c": 14.404, "alpha": 90.49, "beta": 90.35, "gamma": 109.78}, "sites": [["Bi", "1a", 0, 0, 0], ["Bi", "1a", -0.0093, 0.3274, 0.5182], ["Bi", "1a", 0.0312, 0.6745, 0.6737], ["Bi", "1a", 0.094, 0.6238, 0.9245], ["Bi", "1a", 0.1637, 0.8296, 0.1884], ["Bi", "1a", 0.2048, 0.1954, 0.3286], ["Bi", "1a", 0.2458, 0.0747, 0.5759], ["Bi", "1a", 0.2575, 0.734, 0.435], ["Bi", "1a", 0.2844, 0.4213, 0.7579], ["Bi", "1a", 0.3459, 0.0473, 0.8391], ["Bi", "1a", 0.3502, 0.3806, 0.0089], ["Bi", "1a", 0.4443, 0.594, 0.237], ["Bi", "1a", 0.4908, 0.8289, 0.6709], ["Bi", "1a", 0.4948, 0.4823, 0.5016], ["Bi", "1a", 0.5032, 0.8379, 0.0175], ["Bi", "1a", 0.5411, 0.1866, 0.167], ["Bi", "1a", 0.593, 0.1214, 0.4161], ["Bi", "1a", 0.6543, 0.3284, 0.6891], ["Bi", "1a", 0.7102, 0.6765, 0.8521], ["Bi", "1a", 0.7547, 0.257, 0.9379], ["Bi", "1a", 0.7982, 0.9295, 0.247], ["Bi", "1a", 0.8206, 0.867, 0.5095], ["Bi", "1a", 0.8438, 0.5477, 0.3373], ["Bi", "1a", 0.9154, 0.0828, 0.7451], ["Bi", "1a", 0.9961, 0.3606, 0.1574], ["Ga", "1a", 0.7668, 0.6047, 0.0902], ["O", "1a", 0.0086, 0.1058, 0.2107], ["O", "1a", 0.0166, 0.6088, 0.4567], ["O", "1a", 0.09, 0.3192, 0.0326], ["O", "1a", 0.1558, 1.0021, 0.7067], ["O", "1a", 0.1846, 0.6669, 0.7815], ["O", "1a", 0.1971, 0.1494, 0.9042], ["O", "1a", 0.211, 0.6635, 0.2725], ["O", "1a", 0.2583, 0.7239, 0.5929], ["O", "1a", 0.2652, 0.8326, 0.9738], ["O", "1a", 0.274, 0.3154, 0.5927], ["O", "1a", 0.2945, 0.357, 0.2209], ["O", "1a", 0.3094, 0.035, 0.2794], ["O", "1a", 0.3195, 0.5284, 0.4202], ["O", "1a", 0.3334, 0.5278, 0.9015], ["O", "1a", 0.3853, 0.6059, 0.0924], ["O", "1a", 0.4484, 0.2858, 0.4044], ["O", "1a", 0.4572, 0.2952, 0.7886], ["O", "1a", 0.4773, 0.9274, 0.148], ["O", "1a", 0.4813, 0.0995, 0.604], ["O", "1a", 0.4893, 0.5909, 0.7082], ["O", "1a", 0.52, 0.1123, 0.9623], ["O", "1a", 0.5749, 0.8025, 0.537], ["O", "1a", 0.652, 0.5077, 0.1947], ["O", "1a", 0.6656, 0.5053, 0.9823], ["O", "1a", 0.6897, 0.6434, 0.404], ["O", "1a", 0.688, 0.1842, 0.2799], ["O", "1a", 0.7022, 0.1613, 0.7723], ["O", "1a", 0.7578, 0.3299, 0.4711], ["O", "1a", 0.7689, 0.2241, 0.0926], ["O", "1a", 0.7829, 0.819, 0.0941], ["O", "1a", 0.7695, 0.8501, 0.7222], ["O", "1a", 0.8127, 0.5292, 0.7844], ["O", "1a", 0.8247, 0.0418, 0.919], ["O", "1a", 0.8202, 0.0214, 0.4028], ["O", "1a", 0.8837, 0.0989, 0.5922], ["O", "1a", 0.9582, 0.7959, 0.2854], ["O", "1a", 0.9575, 0.7942, 0.9038], ["O", "1a", 0.9662, 0.4203, 0.6475], ["O", "1a", 0.972, 0.5912, 0.0987]], "relaxed_in": "r²SCAN", "starting_structure": "a calculated one from the Materials Project"}, "ground_state": {"method": "r²SCAN", "program": "our DFT code", "energy_above_hull_meV_per_atom": 3, "magnetic_order": "none"}, "notes_on_the_results": {"notes": ["Aligned by the mean electrostatic potential, HSE06's valence-band top lies 0.49 eV below r²SCAN's, and its conduction-band bottom 0.19 eV above r²SCAN's, whose gap is 2.74 eV with the supercell's settings. These values leave out spin–orbit coupling, which narrows the ground state's gap by 0.26 eV. Unless it is said below, a deep level stays put while those edges move, so its depth changes by that edge's shift.", "At a charge of −1, it has 3 Bi at 2.13 to 2.55 Å, where O had 2 Bi at 2.09 Å. At a charge of 0, with one unpaired electron and 60% of the atoms' spin on one N, it has 3 Bi at 2.21 to 2.57 Å, where O had 2 Bi at 2.09 Å. At a charge of +1, it has 3 Bi at 2.20 to 2.26 Å and 1 O at 2.65 Å, where O had 2 Bi at 2.09 Å and 1 O at 2.78 Å, and lies 0.4 Å off the site.", "These energies put the crystal 3 meV per atom above its competing phases of other formulas, which is within the functional's error, so it is taken as level with them, which narrows the chemical potentials' range or fixes them.", "At a charge of 0 the defect can capture an electron from the conduction-band bottom, which frees 2.46 eV. The atoms then move, by 4.4 amu^½ Å in mass-weighted distance, and give 0.67 eV to phonons, so the emission peaks at 1.79 eV. Of that relaxation, 0.21 eV is the correction for the cell's size, mostly for the ions' polarisation beyond it. The motion and its forces are only those within the cell. By the forces that set off that motion, the phonons' mean energy is 44 meV, and so the Huang–Rhys factor is 15. That makes the band 0.40 eV wide at half its height in the cold, and 0.48 eV at 300 K. The two states' parabolas cross 1.2 eV up, which is the classical barrier to capture without light. Any error in HSE06's gap passes into these energies. Stiff modes rule the phonons' mean energy, so the Huang–Rhys factor is a lower bound. In our tests in GaN, this method's emission peaks were 0.15 to 0.9 eV too low.", "By this method, the last hole at a charge of +1 is bound hardly more deeply, if at all, than one that traps itself in the perfect crystal, which gains 0.43 eV with its self-interaction avoided. So it may belong or pass to the host, and that charge may not be stable. Only the nearest neighbours are listed, so longer bonds may be left out. In such a compound of Bi, HSE06's gap may be too wide as well as too narrow, and the levels' depths err with it. The edges' error also passes into the formation energies of charged states, and of those with a shallow or localised carrier.", "The remaining notes are on the crystal's structure and ground state.", "The ground state's band edges weren't searched for again with spin–orbit coupling, so its gap with that may be too wide.", "Without spin–orbit coupling, a wide gap in r²SCAN of an oxide of Bi is typically within about 10% of the measured edge of absorption."]}, "run_times": {"this_property": ["Our DFT code, r²SCAN single point (65 atoms, 12 k-points): 31 s on 16 vCPUs (AMD EPYC).", "Our DFT code, HSE06 single point with band energies (65 atoms, 6 k-points, bands at 1 k-point): 9.2 min on 32 vCPUs (AMD EPYC).", "Our DFT code, r²SCAN single point with band energies (65 atoms, 18 k-points, bands at 4 k-points): 32 s on 16 vCPUs (AMD EPYC).", "Our DFT code, r²SCAN DFPT Γ-point phonons, permittivity and Born charges with their ground state (65 atoms, 18 k-points, further k-points of its own for the field's response): 2.3 h on 16 vCPUs (AMD EPYC).", "pydefect, finite-size charge corrections, 12 runs: 2 to 3 s each on 4 vCPUs (AMD EPYC), summing to 32 s.", "Its runs, timed or not, include those on the perfect crystal, and any on an element, but not those behind its hull of competing phases."]}}